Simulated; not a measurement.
{"series": "Sb on Ga in InGaZnO₄", "what_changes": "the dopant's concentration, and with it the shape of its ordered array", "about": "These values are gathered from the members' own records, and the series may have further members that aren't given here. A pair of members is compared in the methods that have both. The methods disagree on it if two put it in opposite orders, each by more than any stated margin, and it's otherwise too close to tell if one is within that margin. Signs are counted likewise. A percentage is null where the mean size is within the margin. Agreement between methods doesn't show that they're right.", "quantities": [{"quantity": "free electrons for each dopant, with holes negative", "methods_and_checks": ["Plane-wave PAW calculations in VASP 6.6.1 (our patched build) of ordered supercells with the undoped lattice, on r²SCAN's structures (with rVV10 in a layered host), with no spin–orbit coupling. Our own script unfolds their bands onto the host's."], "members": [{"member": "4% of the Ga sites (4.9×10²⁰ cm⁻³)", "note": "Another site or form lies close, and the other methods might prefer it. In r²SCAN, TASK and LAK a band edge isn't well defined.", "r²SCAN": 0.0, "TASK": 0.0, "LAK": 0.0}, {"member": "6.25% of the Ga sites (7.7×10²⁰ cm⁻³)", "note": "Another site or form lies close, and the other methods might prefer it. In r²SCAN, TASK and LAK a band edge isn't well defined.", "r²SCAN": 0.0, "TASK": 0.0, "LAK": 0.0}, {"member": "11.1% of the Ga sites (1.4×10²¹ cm⁻³)", "note": "Another site or form lies close, and the other methods might prefer it. In HSE06, r²SCAN, TASK and LAK a band edge isn't well defined.", "HSE06": 0.0, "r²SCAN": 0.0, "TASK": 0.0, "LAK": 0.0}, {"member": "25% of the Ga sites (3.1×10²¹ cm⁻³)", "note": "It lowers its site's symmetry to the point group m. In HSE06, r²SCAN, TASK and LAK other states lie between the host's edges, so the cell's own gap is narrower.", "HSE06": 0.0, "r²SCAN": 0.0, "TASK": 0.0, "LAK": 0.0}], "agreement": {"margin": 0.15, "all methods": {"on_each_member's_sign": {"agree": 0, "disagree": 0, "too_close_to_tell": 4}, "on_each_pair's_order": {"agree": 0, "disagree": 0, "too_close_to_tell": 6}}, "TASK against r²SCAN": {"on_each_member's_sign": {"agree": 0, "disagree": 0, "too_close_to_tell": 4}, "on_each_pair's_order": {"agree": 0, "disagree": 0, "too_close_to_tell": 6}, "mean_difference": 0.0, "mean_absolute_difference_as_percent_of_the_mean_size": null, "mean_absolute_difference_in_changes_between_members_as_percent_of_their_mean_size": null}, "LAK against r²SCAN": {"on_each_member's_sign": {"agree": 0, "disagree": 0, "too_close_to_tell": 4}, "on_each_pair's_order": {"agree": 0, "disagree": 0, "too_close_to_tell": 6}, "mean_difference": 0.0, "mean_absolute_difference_as_percent_of_the_mean_size": null, "mean_absolute_difference_in_changes_between_members_as_percent_of_their_mean_size": null}, "HSE06 against r²SCAN": {"on_each_member's_sign": {"agree": 0, "disagree": 0, "too_close_to_tell": 2}, "on_each_pair's_order": {"agree": 0, "disagree": 0, "too_close_to_tell": 1}, "mean_difference": 0.0, "mean_absolute_difference_as_percent_of_the_mean_size": null, "mean_absolute_difference_in_changes_between_members_as_percent_of_their_mean_size": null}}}, {"quantity": "the gap between the cell's own filled and empty bands, at the undoped lattice, in eV", "methods_and_checks": ["Plane-wave PAW calculations in VASP 6.6.1 (our patched build) of ordered supercells with the undoped lattice, on r²SCAN's structures (with rVV10 in a layered host), with no spin–orbit coupling. Our own script unfolds their bands onto the host's. It's over the k-points that were run, and counts the dopant's own bands. It's negative where they overlap, and isn't given where the carriers are clearly free or a band is partly filled. "], "members": [{"member": "4% of the Ga sites (4.9×10²⁰ cm⁻³)", "note": "Another site or form lies close, and the other methods might prefer it. In r²SCAN, TASK and LAK a band edge isn't well defined.", "r²SCAN": 0.613, "TASK": 0.984, "LAK": 0.667}, {"member": "6.25% of the Ga sites (7.7×10²⁰ cm⁻³)", "note": "Another site or form lies close, and the other methods might prefer it. In r²SCAN, TASK and LAK a band edge isn't well defined.", "r²SCAN": 0.794, "TASK": 1.181, "LAK": 0.854}, {"member": "11.1% of the Ga sites (1.4×10²¹ cm⁻³)", "note": "Another site or form lies close, and the other methods might prefer it. In HSE06, r²SCAN, TASK and LAK a band edge isn't well defined.", "HSE06": 1.478, "r²SCAN": 0.956, "TASK": 1.387, "LAK": 1.032}, {"member": "25% of the Ga sites (3.1×10²¹ cm⁻³)", "note": "It lowers its site's symmetry to the point group m. In HSE06, r²SCAN, TASK and LAK other states lie between the host's edges, so the cell's own gap is narrower.", "HSE06": 3.272, "r²SCAN": 2.466, "TASK": 3.338, "LAK": 2.67}], "agreement": {"margin": 0.01, "all methods": {"on_each_member's_sign": {"agree": 4, "disagree": 0}, "on_each_pair's_order": {"agree": 6, "disagree": 0}}, "TASK against r²SCAN": {"on_each_member's_sign": {"agree": 4, "disagree": 0}, "on_each_pair's_order": {"agree": 6, "disagree": 0}, "mean_difference": 0.515, "mean_absolute_difference_as_percent_of_the_mean_size": 42.7, "mean_absolute_difference_in_changes_between_members_as_percent_of_their_mean_size": 27.0}, "LAK against r²SCAN": {"on_each_member's_sign": {"agree": 4, "disagree": 0}, "on_each_pair's_order": {"agree": 6, "disagree": 0}, "mean_difference": 0.0985, "mean_absolute_difference_as_percent_of_the_mean_size": 8.2, "mean_absolute_difference_in_changes_between_members_as_percent_of_their_mean_size": 8.1}, "HSE06 against r²SCAN": {"on_each_member's_sign": {"agree": 2, "disagree": 0}, "on_each_pair's_order": {"agree": 1, "disagree": 0}, "mean_difference": 0.664, "mean_absolute_difference_as_percent_of_the_mean_size": 38.8, "mean_absolute_difference_in_changes_between_members_as_percent_of_their_mean_size": 18.8}}}, {"quantity": "the lattice's mean linear strain over the dopants' density, in Å³", "methods_and_checks": ["r²SCAN in VASP 6.6.1 (our patched build): the stress of an ordered supercell, relaxed at the undoped lattice, over the host's stiffness. Against measured lattices, for 17 dopants in Si, Ge, diamond, GaAs, GaSb and two oxides, the median error in the strain over the dopants' density was 0.25 Å³, or 9%, with every sign right, which passed our check. In those oxides, Nb's in SrTiO₃ was 1% too large, and Sn's in In₂O₃ 37% too small. It has no layered host."], "members": [{"member": "4% of the Ga sites (4.9×10²⁰ cm⁻³)", "note": "Another site or form lies close, and the other methods might prefer it. In r²SCAN, TASK and LAK a band edge isn't well defined.", "r²SCAN": 4.67}, {"member": "6.25% of the Ga sites (7.7×10²⁰ cm⁻³)", "note": "Another site or form lies close, and the other methods might prefer it. In r²SCAN, TASK and LAK a band edge isn't well defined.", "r²SCAN": 4.66}, {"member": "11.1% of the Ga sites (1.4×10²¹ cm⁻³)", "note": "Another site or form lies close, and the other methods might prefer it. In HSE06, r²SCAN, TASK and LAK a band edge isn't well defined.", "r²SCAN": 4.71}, {"member": "25% of the Ga sites (3.1×10²¹ cm⁻³)", "note": "It lowers its site's symmetry to the point group m. In HSE06, r²SCAN, TASK and LAK other states lie between the host's edges, so the cell's own gap is narrower.", "r²SCAN": 2.59}]}]}